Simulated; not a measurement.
{"material": "P4/mmm MnIr(101) on Pnnm CrB₄(001)", "family": "joints between two conductors", "design": {"substrate": "CrB4", "film": "MnIr", "fit": 1}, "method": "One abrupt interface between two stoichiometric slabs in vacuum, at 0 K, with the film strained to the substrate. Indices are on the axes of each space group's standard setting. Each crystal was relaxed beforehand in r²SCAN+rVV10 in VASP. The learned potential PET-MAD ranked its faces and endings, and with D3 chose the arrangement, and but for magnetic metals and some other magnets set the film's thinning and inner displacements and each slab's far face, which DFT holds as they are. r²SCAN+rVV10 in our DFT code (PAW, 480 eV, dipole correction) relaxed up to 6 Å on each side of the interface, and the same atoms of each slab alone, for up to three pairs of endings. The values are those of the pair with the highest work of separation less the cost of its two cuts, which is the potential's less what the bare slabs gain in DFT.", "check_against_measurements": {"summary": "The works were compared with published values for 30 pairs. The 6 pairs of solid elements, whose values rest on estimated surface energies, were 0.27 J/m² off (root mean square), but the 24 of a metal on a carbide, nitride or boride, mostly measured as liquid drops and then raised by 28% (the median by which the solid metals' calculated surface energies exceed their liquids' measured surface tensions), were 1.3 J/m² too high on average, and their differences hardly beat predicting none (1.15 against 1.26 J/m²). The work functions of 41 faces, nearly all of elements, were 0.31 eV off, and 0.11 eV too low on average. Works between other compounds, and the distance, are unchecked. About a fifth of the library was added after this comparison: most of its magnets, ordered alloys and semimetals, every crystal of over 24 atoms, and those with Pr, Nd or a noble gas.", "properties": {"work of separation": {"bar": "missed, with an error in a change of 1.18 J/m², against a bar of 0.45 and 1.44 for predicting no change", "least_change_taken_as_resolved": "1.45 J/m²"}, "contact potential": {"bar": "missed, with an error in a change of 0.41 eV, against a bar of 0.30 and 0.82 for predicting no change", "least_change_taken_as_resolved": "0.45 eV"}}}, "warnings": ["r²SCAN often makes a magnetic metal's moments too large, as it may MnIr's.", "Nothing tests how far the two crystals would react in time, or whether this interface could be grown. Other faces, endings or oxygen contents can give very different values."], "substrate": {"formula": "CrB4", "space_group": "Pnnm", "lattice_lengths_A": [4.706, 5.452, 2.845], "face": "(001)", "cells_in_the_ending": 1, "outer_planes_before_relaxing": "CrB₄, CrB₄ at 1.4 Å, CrB₄ at 2.8 Å", "on_the_relaxed_bare_face": "each element's outermost atom lies at a depth of 0.0 Å for B and 0.1 Å for Cr", "bare_work_function_eV": 4.83}, "film": {"formula": "MnIr", "space_group": "P4/mmm", "lattice_lengths_A": [2.728, 2.728, 3.598], "face": "(101)", "cells_in_the_ending": 1, "outer_planes_before_relaxing": "Mn₂Ir₂, Mn₂Ir₂ at 2.2 Å", "on_the_relaxed_bare_face": "each element's outermost atom lies at a depth of 0.0 Å for Mn and 0.1 Å for Ir", "note": "The lattice lengths are the unstrained crystal's, and the bare levels the strained film's.", "bare_work_function_eV": 4.93}, "fit": "2 cells of MnIr(101) on 2 of CrB₄(001), with [010] along [010], in 51.3 Å² and 118 atoms; the film is strained by +4.2% and −0.1% in the plane and −2.3% along its normal", "values": {"work_of_separation_J_per_m2": 5.1, "shortest_distance_across_A": 2.15, "contact_potential_eV": 0.1}, "standard_errors": {}, "definitions": {"work_of_separation_J_per_m2": "The energy to part the interface into two relaxed slabs, with the film still strained.", "shortest_distance_across_A": "The shortest distance between an atom of the substrate and one of the film.", "contact_potential_eV": "The film's work function less the substrate's, on the bare faces that join."}, "search": ["the learned potential PET-MAD, with D3's dispersion, relaxed 32 placings, and has a work of separation of 5.42 J/m² for this one", "CrB₄ ends, before relaxing and in one cell of its face, in CrB₄, CrB₄ at 1.4 Å, CrB₄ at 2.8 Å", "MnIr ends, before relaxing and in one cell of its face, in Mn₂Ir₂, Mn₂Ir₂ at 2.2 Å", "MnIr's (101) is (111) on the fcc-like axes that are often used for it", "the potential has no spin, and was given V in place of Mn", "in the search, magnetic MnIr kept its bulk's structure throughout"], "other_endings": [], "bonding": "shortest distance across 2.15 Å (Ir–B, the film's atom first); contacts within 1.17 times their covalent radii and 0.7 Å of both atoms' shortest: Ir–B 15.6 per nm² at 2.15–2.35 Å, Mn–B 15.6 per nm² at 2.27–2.31 Å, Mn–Cr 7.8 per nm² at 2.49 Å, Ir–Cr 7.8 per nm² at 2.98–3.03 Å", "magnetism": ["bulk MnIr is antiferromagnetic, with 3.4 µB on Mn, which came lowest from 6 collinear starts in VASP's r²SCAN before it was relaxed, by 252 meV for each magnetic atom; longer and non-collinear orders weren't tried, and the real crystal's may differ", "in our DFT code's spheres, which differ from VASP's, its magnetic atoms nearest the interface have 3.2 µB on Mn, against 3.9 µB on Mn at the bare face; inside the slab they have 3.4 µB on Mn", "MnIr's cells are counted as magnetic ones, and its slab's moments needn't cancel", "with spins started as in the bulk, the joined cell has −3.0 µB, and its parts 0.0"], "moments_of_the_structures_atoms_bohr_magnetons": [-1.04, -0.0, -0.0, -0.0, -0.0, -0.09, 0.01, 0.01, 0.02, 0.02, 0.05, -0.0, -0.0, 0.0, 0.0, 0.01, 0.0, 0.0, 0.0, 0.0, -0.01, -0.0, -0.0, 0.0, 0.0, -0.02, 0.0, 0.0, 0.0, 0.0, 0.01, 0.01, 0.01, -0.01, -0.01, -1.04, -0.0, -0.0, -0.0, -0.0, -0.09, 0.01, 0.01, 0.02, 0.02, 0.05, 0.0, 0.0, 0.0, 0.0, -0.01, 0.0, 0.0, 0.0, 0.0, -0.01, 0.0, 0.0, 0.0, 0.0, 0.02, 0.0, 0.0, -0.0, -0.0, -0.01, -0.01, -0.01, 0.01, 0.01, 3.85, 0.0, -3.85, 0.0, 3.45, 0.0, -3.45, 0.0, 3.43, -0.0, -3.43, -0.0, 3.49, 0.0, -3.49, -0.0, 3.51, -0.0, -3.51, -0.02, 3.19, -0.03, -3.19, 0.02, 3.85, -0.0, -3.85, -0.0, 3.45, -0.0, -3.45, -0.0, 3.42, 0.0, -3.42, 0.0, 3.49, 0.0, -3.49, -0.0, 3.51, 0.02, -3.51, 0.0, 3.17, -0.04, -3.17, 0.04], "structure": {"cell_A": [[0.0, 5.452, 0.0], [-9.412, 0.0, 0.0], [0.0, 0.0, 34.56]], "symbols": "Cr B B B B Cr B B B B Cr B B B B Cr B B B B Cr B B B B Cr B B B B Cr B B B B Cr B B B B Cr B B B B Cr B B B B Cr B B B B Cr B B B B Cr B B B B Cr B B B B Mn Ir Mn Ir Mn Ir Mn Ir Mn Ir Mn Ir Mn Ir Mn Ir Mn Ir Mn Ir Mn Ir Mn Ir Mn Ir Mn Ir Mn Ir Mn Ir Mn Ir Mn Ir Mn Ir Mn Ir Mn Ir Mn Ir Mn Ir Mn Ir", "substrate_atoms": 70, "positions_from_the_learned_potential_A": [[-4.7, 0.0, 6.91], [-0.65, 3.37, 6.96], [-4.05, 2.09, 6.96], [-0.99, 1.75, 6.89], [-3.71, 3.7, 6.88], [-2.35, 2.73, 8.22], [-3.08, 4.74, 8.13], [-1.62, 0.71, 8.13], [-3.42, 0.98, 8.16], [-1.28, 4.47, 8.16], [-4.7, 0.0, 9.62], [-0.76, 3.43, 9.61], [-3.95, 2.02, 9.61], [-1.08, 1.73, 9.61], [-3.63, 3.72, 9.61], [-2.35, 2.73, 11.01], [-3.12, 4.73, 11.01], [-1.59, 0.72, 11.01], [-3.41, 0.98, 11.01], [-1.29, 4.47, 11.01], [-4.71, 5.45, 12.43], [-0.79, 3.48, 12.44], [-3.91, 1.98, 12.43], [-1.03, 1.76, 12.41], [-3.67, 3.7, 12.43], [-2.35, 2.73, 13.78], [-3.2, 4.64, 13.88], [-1.52, 0.77, 13.81], [-3.34, 0.92, 13.81], [-1.35, 4.5, 13.89], [-4.71, 0.09, 15.16], [-0.89, 3.47, 15.32], [-3.3, 1.77, 15.39], [-1.41, 1.73, 15.37], [-3.77, 3.53, 15.33], [-9.41, 0.0, 6.91], [-5.36, 3.37, 6.96], [-8.76, 2.09, 6.96], [-5.7, 1.75, 6.89], [-8.41, 3.7, 6.88], [-7.06, 2.73, 8.22], [-7.79, 4.74, 8.13], [-6.33, 0.71, 8.13], [-8.13, 0.98, 8.16], [-5.99, 4.47, 8.16], [-9.41, 0.0, 9.62], [-5.46, 3.43, 9.61], [-8.66, 2.02, 9.61], [-5.78, 1.73, 9.61], [-8.33, 3.72, 9.61], [-7.06, 2.73, 11.01], [-7.83, 4.73, 11.01], [-6.29, 0.72, 11.01], [-8.12, 0.98, 11.01], [-6.0, 4.47, 11.01], [-9.41, 0.0, 12.43], [-5.5, 3.48, 12.43], [-8.62, 1.98, 12.43], [-5.73, 1.76, 12.41], [-8.38, 3.7, 12.43], [-7.05, 2.73, 13.78], [-7.91, 4.65, 13.88], [-6.22, 0.77, 13.82], [-8.05, 0.92, 13.81], [-6.05, 4.5, 13.89], [-0.01, 0.09, 15.16], [-5.59, 3.47, 15.32], [-8.0, 1.77, 15.39], [-6.11, 1.73, 15.37], [-8.48, 3.53, 15.33], [-5.56, 1.88, 27.68], [-3.21, 0.52, 27.68], [-0.85, 1.88, 27.68], [-3.21, 3.25, 27.68], [-2.57, 1.88, 25.55], [-4.92, 3.25, 25.55], [-7.28, 1.88, 25.55], [-4.92, 0.52, 25.55], [-8.99, 1.88, 23.43], [-6.64, 0.52, 23.43], [-4.29, 1.88, 23.43], [-6.64, 3.25, 23.43], [-6.01, 1.88, 21.3], [-3.65, 0.52, 21.3], [-1.3, 1.88, 21.3], [-3.65, 3.25, 21.3], [-3.02, 1.88, 19.18], [-5.37, 3.25, 19.18], [-7.72, 1.88, 19.18], [-5.37, 0.52, 19.18], [-0.03, 1.88, 17.05], [-2.38, 3.25, 17.05], [-4.74, 1.88, 17.05], [-7.09, 3.25, 17.05], [-0.85, 4.61, 27.68], [-7.91, 3.25, 27.68], [-5.56, 4.61, 27.68], [-7.91, 0.52, 27.68], [-7.28, 4.61, 25.55], [-0.22, 0.52, 25.55], [-2.57, 4.61, 25.55], [-0.22, 3.25, 25.55], [-4.29, 4.61, 23.43], [-1.94, 3.25, 23.43], [-8.99, 4.61, 23.43], [-1.94, 0.52, 23.43], [-1.3, 4.61, 21.3], [-8.36, 3.25, 21.3], [-6.01, 4.61, 21.3], [-8.36, 0.52, 21.3], [-7.72, 4.61, 19.18], [-0.66, 0.52, 19.18], [-3.02, 4.61, 19.18], [-0.66, 3.25, 19.18], [-4.74, 4.61, 17.05], [-7.09, 0.52, 17.05], [-0.03, 4.61, 17.05], [-2.38, 0.52, 17.05]], "relaxed_positions_A": [[-4.7, 0.0, 6.91], [-0.65, 3.37, 6.96], [-4.05, 2.09, 6.96], [-0.99, 1.75, 6.89], [-3.71, 3.7, 6.88], [-2.35, 2.73, 8.22], [-3.08, 4.74, 8.13], [-1.62, 0.71, 8.13], [-3.42, 0.98, 8.16], [-1.28, 4.47, 8.16], [-4.7, 0.0, 9.62], [-0.76, 3.43, 9.61], [-3.95, 2.02, 9.61], [-1.08, 1.73, 9.61], [-3.63, 3.72, 9.61], [-2.35, 2.73, 11.01], [-3.12, 4.73, 11.01], [-1.59, 0.72, 11.01], [-3.41, 0.98, 11.01], [-1.29, 4.47, 11.01], [-4.71, 5.45, 12.42], [-0.77, 3.44, 12.44], [-3.94, 2.01, 12.43], [-1.07, 1.74, 12.44], [-3.64, 3.72, 12.45], [-2.35, 2.73, 13.86], [-3.1, 4.75, 13.89], [-1.6, 0.71, 13.88], [-3.43, 0.99, 13.87], [-1.28, 4.46, 13.87], [-4.71, 0.0, 15.17], [-0.7, 3.41, 15.21], [-3.99, 2.05, 15.22], [-1.08, 1.71, 15.3], [-3.6, 3.76, 15.32], [-9.41, 0.0, 6.91], [-5.36, 3.37, 6.96], [-8.76, 2.09, 6.96], [-5.7, 1.75, 6.89], [-8.41, 3.7, 6.88], [-7.06, 2.73, 8.22], [-7.79, 4.74, 8.13], [-6.33, 0.71, 8.13], [-8.13, 0.98, 8.16], [-5.99, 4.47, 8.16], [-9.41, 0.0, 9.62], [-5.46, 3.43, 9.61], [-8.66, 2.02, 9.61], [-5.78, 1.73, 9.61], [-8.33, 3.72, 9.61], [-7.06, 2.73, 11.01], [-7.83, 4.73, 11.01], [-6.29, 0.72, 11.01], [-8.12, 0.98, 11.01], [-6.0, 4.47, 11.01], [-9.41, 0.0, 12.42], [-5.47, 3.44, 12.44], [-8.64, 2.01, 12.43], [-5.78, 1.74, 12.44], [-8.34, 3.72, 12.44], [-7.06, 2.73, 13.86], [-7.81, 4.75, 13.89], [-6.31, 0.71, 13.88], [-8.13, 0.99, 13.87], [-5.99, 4.46, 13.87], [-0.01, 0.0, 15.17], [-5.41, 3.41, 15.21], [-8.69, 2.05, 15.22], [-5.79, 1.71, 15.3], [-8.3, 3.76, 15.32], [-5.66, 1.4, 27.83], [-3.31, 0.04, 27.83], [-0.96, 1.4, 27.83], [-3.31, 2.76, 27.83], [-2.67, 1.4, 25.71], [-5.03, 2.76, 25.71], [-7.38, 1.4, 25.71], [-5.03, 0.04, 25.71], [-9.1, 1.4, 23.58], [-6.75, 0.04, 23.58], [-4.39, 1.4, 23.58], [-6.75, 2.76, 23.58], [-6.08, 1.4, 21.45], [-3.73, 0.04, 21.42], [-1.37, 1.4, 21.45], [-3.71, 2.76, 21.41], [-3.0, 1.41, 19.2], [-5.42, 2.75, 19.28], [-7.7, 1.41, 19.2], [-5.42, 0.03, 19.31], [0.03, 1.34, 17.27], [-2.33, 2.73, 16.73], [-4.68, 1.34, 17.27], [-7.03, 2.73, 16.73], [-0.96, 4.13, 27.83], [-8.02, 2.76, 27.83], [-5.66, 4.13, 27.83], [-8.02, 0.04, 27.83], [-7.38, 4.13, 25.71], [-0.32, 0.04, 25.71], [-2.67, 4.13, 25.71], [-0.32, 2.76, 25.71], [-4.39, 4.13, 23.58], [-2.04, 2.76, 23.58], [-9.1, 4.13, 23.58], [-2.04, 0.04, 23.58], [-1.37, 4.12, 21.45], [-8.42, 2.76, 21.41], [-6.08, 4.12, 21.45], [-8.43, 0.04, 21.42], [-7.71, 4.12, 19.21], [-0.71, 0.03, 19.31], [-3.0, 4.12, 19.21], [-0.71, 2.75, 19.28], [-4.68, 4.14, 17.28], [-7.04, 0.0, 17.04], [0.02, 4.14, 17.28], [-2.33, 0.0, 17.04]], "largest_force_eV_per_A": 0.079}, "run_times": ["structure search with the learned potential PET-MAD and D3 (118 atoms): 228 s on 16 vCPUs (AMD EPYC).", "r²SCAN+rVV10 relaxation of a slab in our DFT code, 4 runs (48 to 118 atoms): 69 to 2,077 s each on 16 vCPUs (AMD EPYC).", "r²SCAN+rVV10 single point of a slab in our DFT code (118 atoms): 323 s on 60 vCPUs (Intel Xeon).", "r²SCAN+rVV10 single point of a slab in our DFT code, 2 runs (48 to 70 atoms): 40 to 106 s each on 16 vCPUs (AMD EPYC)."]}